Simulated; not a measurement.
{"formula": "BaTaF7", "space_group": "P2_1/m", "property": "spin–orbit splittings at the band edges", "method": {"name": "r²SCAN with spin–orbit coupling", "program": "dft", "known_error": "In our tests on 11 semiconductors with no atom heavier than tellurium, r²SCAN's split-off energies were typically 5% under the measured ones (in Carrier and Wei, arXiv:cond-mat/0403409), while its gaps are usually too narrow, and its spin splittings have had only one test against measurement (Sakano et al., arXiv:1205.3005)."}, "notes": ["The bands, and so the gap, were made self-consistent with spin–orbit coupling, with no atom moved.", "The crystal has an inversion, which with time reversal keeps every level twofold, so no band's spins are split.", "Coordinates of k are in the reciprocal axes of the conventional cell.", "The remaining notes are on the crystal's structure and ground state.", "The gap of a halide in r²SCAN is typically 25 to 35% too narrow, by our tests."], "caution": "The crystal's structure or ground state is in some doubt; see the notes after the results.", "values": {"r²SCAN_gap_without_the_coupling_eV": 6.38, "r²SCAN_gap_with_the_coupling_eV": 6.35, "valence_top_at": "Γ", "conduction_bottom_at": "zone-boundary point k = (0, 0, 0.5)", "valence_spin_splitting_meV": 0, "valence_spin_splitting_coefficient_α_eV_Å": 0, "conduction_spin_splitting_meV": 0, "conduction_spin_splitting_coefficient_α_eV_Å": 0}, "structure": {"cell": {"a": 4.991, "b": 7.509, "c": 7.006, "beta": 94.13}, "sites": [["Ba", "2e", 0.0342, 0.25, 0.3112], ["Ta", "2e", 0.4571, 0.25, 0.7823], ["F", "2e", 0.1585, 0.25, 0.9423], ["F", "2e", 0.5811, 0.25, 0.5185], ["F", "2e", 0.6251, 0.25, 0.0443], ["F", "4f", 0.1986, 0.0798, 0.6463], ["F", "4f", 0.332, 0.5363, 0.2107]], "relaxed_in": "r²SCAN", "starting_structure": "a guess, made by putting other elements into another crystal's structure, and relaxing or resizing it with learned potentials"}, "ground_state": {"method": "r²SCAN", "program": "dft", "energy_above_hull_meV_per_atom": 7, "magnetic_order": "none"}, "notes_on_the_results": {"notes": ["Without the coupling, neither edge is a threefold level that lies clear of the other bands, so no split-off energy is given.", "The remaining notes are on the crystal's structure and ground state.", "The crystal lies 7 meV per atom above another structure of this formula, one from the Materials Project in space group Pa-3."]}, "run_times": {"this_property": ["r²SCAN+SOC single point with band energies (18 atoms, 45 k-points, with a search for the band edges over many further k-points): 13 s on 16 vCPUs (AMD EPYC)."]}}